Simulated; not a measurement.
{"formula": "Ti3O5", "space_group": "Cmc2_1", "property": "electric field gradients and quadrupole couplings", "method": {"name": "r²SCAN+U (U = 1.4 eV on Ti)", "program": "dft", "known_error": "In our tests on 74 crystals, none a known magnet or with a U, 83 quadrupole couplings lay typically 10% from the measured ones, but small ones can be far off, and in four salts with nearly degenerate d orbitals Fe's Mössbauer splittings were mostly 1.6 to 3 times too large."}, "notes": ["The gradients are for atoms at rest. Vzz is the tensor's principal value of largest size. A coupling is the size of eQVzz/h, for the isotope's tabulated quadrupole moment Q (Stone, IAEA, INDC(NDS)-0833, 2021). A site's number counts its element's sites in the structure's order.", "The gradients are those of the magnetic state, whose order, uneven filling of the orbitals or slight distortion can give a site a gradient or an asymmetry that the structure's symmetry forbids. Where it makes a site's atoms differ, the largest is given. An NQR line leaves out the hyperfine field of that order, which would split it.", "The remaining notes are on the crystal's structure and ground state.", "r²SCAN+U can choose the wrong magnetic order, or give one to a crystal that really has none.", "A U can give moments to a compound with one d electron that really has none, as it does the metal SrVO₃, and VO₂, whose ions really pair.", "With a U, an order of the d orbitals can distort a crystal far more than it really does."], "caution": "The crystal's structure or ground state is in some doubt; see the notes after the results.", "values": {"sites": {"Ti1": {"Vzz_1e21_V_per_m2": 1.67, "asymmetry": 0.59, "Vzz_axis": "at 33° to its shortest bond (to O)", "isotope": "49Ti", "quadrupole_coupling_size_MHz": 9.98, "highest_NQR_line_MHz": 2.06}, "Ti2": {"Vzz_1e21_V_per_m2": 4.16, "asymmetry": 0.64, "Vzz_axis": "along a", "isotope": "49Ti", "quadrupole_coupling_size_MHz": 24.8, "highest_NQR_line_MHz": 5.1}, "Ti3": {"Vzz_1e21_V_per_m2": 7.51, "asymmetry": 0.27, "Vzz_axis": "at 35° to its shortest bond (to O)", "isotope": "49Ti", "quadrupole_coupling_size_MHz": 44.9, "highest_NQR_line_MHz": 9.54}, "O1": {"Vzz_1e21_V_per_m2": 0.81, "asymmetry": 0.55, "isotope": "17O", "quadrupole_coupling_size_MHz": 0.502, "highest_NQR_line_MHz": 0.143}, "O2": {"Vzz_1e21_V_per_m2": -0.72, "asymmetry": 0.33, "isotope": "17O", "quadrupole_coupling_size_MHz": 0.448, "highest_NQR_line_MHz": 0.132}, "O3": {"Vzz_1e21_V_per_m2": 1.0, "asymmetry": 0.08, "isotope": "17O", "quadrupole_coupling_size_MHz": 0.62, "highest_NQR_line_MHz": 0.186}, "O4": {"Vzz_1e21_V_per_m2": 0.68, "asymmetry": 0.79, "isotope": "17O", "quadrupole_coupling_size_MHz": 0.42, "highest_NQR_line_MHz": 0.115}, "O5": {"Vzz_1e21_V_per_m2": 2.1, "asymmetry": 0.49, "isotope": "17O", "quadrupole_coupling_size_MHz": 1.3, "highest_NQR_line_MHz": 0.374}}}, "structure": {"cell": {"a": 3.784, "b": 9.983, "c": 10.021}, "sites": [["Ti", "4a", 0, 0.1309, 0], ["Ti", "4a", 0, 0.1354, 0.376], ["Ti", "4a", 0, 0.1947, 0.6881], ["O", "4a", 0, 0.0427, 0.5575], ["O", "4a", 0, 0.0556, 0.8215], ["O", "4a", 0, 0.2268, 0.1785], ["O", "4a", 0, 0.3122, 0.8702], ["O", "4a", 0, 0.3171, 0.5057]], "relaxed_in": "r²SCAN+U (U = 1.4 eV on Ti)", "starting_structure": "a calculated one from the Materials Project"}, "ground_state": {"method": "r²SCAN+U", "program": "dft", "energy_above_hull_meV_per_atom": 0, "magnetic_order": "antiferromagnetic"}, "notes_on_the_results": {"notes": ["The remaining notes are on the crystal's structure and ground state.", "The crystal's relaxation began in space group Cmcm with 16 atoms in the primitive cell, and didn't keep that symmetry.", "The electrons with a U may settle in several states, and this is the lowest that a search found in this cell."]}, "run_times": {"this_property": ["r²SCAN+U single point with electric field gradients (32 atoms, 96 k-points, spin-polarised): 1.8 min on 16 vCPUs (AMD EPYC)."]}}